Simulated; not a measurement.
{"formula": "Ba8Bi4H2O", "space_group": "I4/mmm", "property": "orbital make-up of the electronic states", "method": {"name": "r²SCAN+rVV10, with Löwdin's projections of the states", "program": "our DFT code", "known_error": "In our tests on 61 crystals, our DFT code and VASP agreed within 0.05 eV on a centre and 1 point on a share nine times in ten, but another choice of orbitals often changes a share by 10 to 60% of itself, and typically moves a centre by 0.1 eV, or by 0.3 for an early metal's d and 0.7 for a metal's p."}, "notes": ["Our DFT code projects the states on free atoms' orbitals, made orthogonal by Löwdin's method, and our own script averages over energy, so counts and shares are approximate.", "A shell's centre is the mean energy of the middle 80% of its filled states, over all its element's atoms, and its marks are the means around their 10% and 90% points. Its count includes its share of the bonds, so a formally empty shell has one too.", "What a shell has below the lowest energy that is counted, as in the 2s bands of N, O and F, is left out, so its count can be short.", "Energies are from the valence-band top, and states are counted down to −12 eV, or −17 for Ba 5p and Bi 6s. A shell may have gaps between its marks, so its centre is a mean and needn't be a level. Weight in a distant band can pull a mark far out, and the centre too.", "The shares of the highest filled and the lowest empty state are means over any states that are degenerate with them. Those within 0.3 eV can differ, since a flatter band nearby can outweigh that state.", "The rest of the states lies in shells that aren't named, such as most elements' outer s, or in no orbital, as between the atoms. Most metals' empty p shells aren't projected on, so their neighbours' counts and shares take in part of that weight.", "The empty d shell of Ba is projected on for the shares, and not for the counts.", "The d shell of Ba is wide enough to take in part of the neighbours' states, so its weight in the filled states can be too high.", "These states are calculated without spin–orbit coupling, which would split Ba 5p and Bi 6p, and could mix or swap the make-up of the band edges.", "The remaining notes are on the crystal's structure and ground state.", "The ground state's two gaps alone don't show whether spin–orbit coupling has inverted the bands.", "Without spin–orbit coupling, the gap in r²SCAN+rVV10 of a compound of Pb, Bi or Po can be far wider than the real one, as it is in PbTe and Bi₂Te₃.", "With spin–orbit coupling a gap in r²SCAN+rVV10 is usually too narrow, unless the bands are inverted, so it needn't be nearer the real one than the gap without."], "structure": {"cell": {"a": 5.225, "c": 38.235}, "sites": [["Ba", "4c", 0, 0.5, 0], ["Ba", "4d", 0, 0.5, 0.25], ["Ba", "4e", 0, 0, 0.084], ["Ba", "4e", 0, 0, 0.3403], ["Bi", "4e", 0, 0, 0.1795], ["Bi", "4e", 0, 0, 0.4328], ["O", "2a", 0, 0, 0], ["H", "4e", 0, 0, 0.271]], "relaxed_in": "r²SCAN+rVV10", "starting_structure": "a calculated one from the Materials Project"}, "values": {"filled_shells": {"Ba 5p": {"electrons_per_atom": 6.0, "centre_eV": -13.66, "lower_mark_eV": -14.1, "upper_mark_eV": -13.0}, "Bi 6s": {"electrons_per_atom": 1.8, "centre_eV": -9.54, "lower_mark_eV": -9.9, "upper_mark_eV": -9.4}, "Bi 6p": {"electrons_per_atom": 4.8, "centre_eV": -1.03, "lower_mark_eV": -1.7, "upper_mark_eV": -0.6}, "O 2p": {"electrons_per_atom": 5.3, "centre_eV": -2.88, "lower_mark_eV": -3.5, "upper_mark_eV": -2.0}, "H 1s": {"electrons_per_atom": 1.6, "centre_eV": -3.48, "lower_mark_eV": -4.0, "upper_mark_eV": -2.2}}, "shares_within_0.3_eV_of_the_valence_band_top_percent": {"Bi 6p": 82, "Ba 5d": 13, "the rest": 4}, "shares_within_0.3_eV_of_the_conduction_band_bottom_percent": {"Ba 5d": 95, "Bi 6p": 2, "the rest": 3}, "shares_of_the_highest_filled_state_percent": {"Bi 6p": 93, "Ba 5d": 3, "the rest": 4}, "shares_of_the_lowest_empty_state_percent": {"Ba 5d": 96, "the rest": 4}}, "ground_state": {"method": "r²SCAN+rVV10", "program": "our DFT code", "energy_above_hull_meV_per_atom": 6, "magnetic_order": "none"}, "notes_on_the_results": {"notes": ["The highest energy at which Ba 5p holds most of the states is −12.51 eV, and the next band begins 2.60 eV above that."]}, "run_times": {"this_property": ["Our DFT code, r²SCAN+rVV10 single point with density of states, 2 runs (15 atoms, 6×6×6 k-mesh, 11×11×11 k-mesh for the density of states): 54 s each on 16 vCPUs (AMD EPYC).", "Of these, the runs added for the analysis of the shells (methods run: r²SCAN+rVV10) used 14 vCPU-minutes.", "Of these, the runs added for the analysis of the band edges (methods run: r²SCAN+rVV10) used 14 vCPU-minutes.", "A calculation may also rest on runs that weren't added for it."]}}